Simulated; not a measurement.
{"material": "amorphous Ca₀.₅Sn₀.₅O₁.₀₉N₀.₂₇ on GaN", "family": "amorphous insulators on GaN and silicon carbide", "design": {"channel": "GaN", "host": "Ca", "guest": "Sn", "share": 0.5, "nitrogen": 0.2}, "what": "one cell of amorphous Ca₀.₅Sn₀.₅O₁.₀₉N₀.₂₇", "formula": "Ca24Sn24N14O51", "method": "Quenched from the melt with the learned potential PET-MAD, which also gave the vibrations, and relaxed with its cell in r²SCAN (our DFT code). The gap with vibrations is from one snapshot, so its difference from the gap at rest is noisy. A gap is at Γ. It passes over one filled level for every 20 anions, and up to as many empty ones that are spread over fewer than ten atoms. The optical permittivity is from r²SCAN in VASP.", "check_against_measurements": {"summary": "Barriers for holes were compared with 18 photoemission values from three groups, mostly of simple oxides on GaN. A change of insulator within one group's values was 0.63 eV off, against 1.03 eV for predicting no change, but among the metal oxides alone it was hardly better than predicting no change. Barriers for electrons failed the same check (1.6 eV off, no better than no change), and oxynitrides, the interface's own dipole and the other properties are unchecked.", "properties": {"barrier for holes": {"bar": "missed, with an error in a change of 0.63 eV, where 0.5 was allowed and predicting no change gives 1.03", "least_change_taken_as_resolved": "0.65 eV"}}, "failed": {"barrier for electrons": "an error in a change of 1.63 eV, against a bar of 0.50 and 1.60 for predicting no change"}}, "caveats": ["By our own rule, a cell is partly crystallised if its cations' strongest Bragg peak is over half a perfect crystal's. Glassy ones have 0.15 to 0.4 of it, and some lie between.", "The hybrid's gaps of these glasses can miss those of real films by about 2 eV either way. Silica's is 9.9 eV against a measured 8.9 (Afanas'ev and Stesmans, 2000), and MgO's barriers on GaN are 2.3 eV for holes and 0.1 for electrons, against a measured 1.2 and 2.8 (Supardan and colleagues, 2019)."], "caution": "Some of these results are doubtful; see the notes after them.", "quench_ps": 13.8, "partly_crystallised": false, "density_g_cm3": 4.617, "optical_permittivity_zz": 4.538, "gap_ev": {"r2scan": 1.361, "hse06": 1.974, "dielectric_dependent_pbe0": 2.475, "dielectric_dependent_pbe0_with_vibrations": 2.582}, "cations": {"Ca": {"anions_around": 5.875, "median_bond_angstrom": 2.369}, "Sn": {"anions_around": 4.5, "median_bond_angstrom": 2.053}}, "largest_force_left_ev_angstrom": 0.037, "structure_from_learned_potential": {"lattice_angstrom": [[12.227, 0.0, 0.0], [0.0, 12.227, 0.0], [0.0, 0.0, 12.227]], "sites_fractional": [["O", 0.194, 0.2462, 0.1498], ["O", 0.091, 0.7445, 0.0758], ["Sn", 0.2757, 0.5788, 0.4617], ["Sn", 0.8177, 0.6208, 0.1288], ["Ca", 0.2244, 0.0078, 0.327], ["O", 0.6828, 0.6564, 0.0172], ["N", 0.4296, 0.2329, 0.1336], ["Ca", 0.2697, 0.787, 0.0042], ["Ca", 0.0228, 0.7278, 0.8985], ["N", 0.2461, 0.1746, 0.8656], ["Ca", 0.6277, 0.6508, 0.2966], ["O", 0.199, 0.6617, 0.8821], ["O", 0.5683, 0.8141, 0.3961], ["Ca", 0.9145, 0.7515, 0.3654], ["Ca", 0.5423, 0.6461, 0.5993], ["Ca", 0.475, 0.8911, 0.8028], ["Sn", 0.8802, 0.2633, 0.4701], ["O", 0.8134, 0.1686, 0.3448], ["Ca", 0.9322, 0.2081, 0.7453], ["O", 0.0716, 0.3084, 0.678], ["N", 0.1372, 0.4601, 0.4573], ["O", 0.0362, 0.0402, 0.755], ["Sn", 0.6197, 0.8134, 0.0113], ["Sn", 0.0381, 0.477, 0.3213], ["O", 0.9874, 0.4019, 0.179], ["N", 0.498, 0.0232, 0.9586], ["O", 0.5002, 0.5377, 0.2559], ["Ca", 0.4896, 0.5913, 0.9643], ["O", 0.8341, 0.9755, 0.1573], ["O", 0.9195, 0.6258, 0.7742], ["O", 0.6385, 0.3123, 0.2948], ["N", 0.2283, 0.6692, 0.6099], ["Sn", 0.5082, 0.4241, 0.7424], ["O", 0.4814, 0.1022, 0.6526], ["O", 0.279, 0.1758, 0.388], ["Sn", 0.3436, 0.5365, 0.2108], ["Sn", 0.9211, 0.0573, 0.266], ["N", 0.0923, 0.763, 0.4345], ["O", 0.0631, 0.9879, 0.244], ["O", 0.7079, 0.2694, 0.0498], ["N", 0.8184, 0.8897, 0.6638], ["O", 0.8319, 0.1007, 0.857], ["Ca", 0.5124, 0.4248, 0.4154], ["Sn", 0.0483, 0.2803, 0.0926], ["O", 0.3513, 0.9784, 0.1989], ["O", 0.4658, 0.7738, 0.9434], ["N", 0.6568, 0.0415, 0.4792], ["Sn", 0.0648, 0.7269, 0.6021], ["Sn", 0.6311, 0.1634, 0.3526], ["Ca", 0.416, 0.8172, 0.265], ["Sn", 0.5356, 0.9285, 0.5057], ["O", 0.4117, 0.525, 0.5387], ["Sn", 0.1431, 0.3077, 0.5188], ["O", 0.7843, 0.7369, 0.2369], ["O", 0.8441, 0.1424, 0.5877], ["O", 0.7672, 0.3492, 0.562], ["O", 0.3866, 0.4701, 0.0655], ["Ca", 0.6961, 0.9, 0.2625], ["Ca", 0.1514, 0.7128, 0.2439], ["O", 0.6477, 0.5538, 0.4608], ["Ca", 0.5633, 0.3894, 0.1411], ["N", 0.1767, 0.833, 0.4398], ["O", 0.9736, 0.6132, 0.2512], ["Sn", 0.2346, 0.2957, 0.7524], ["N", 0.8819, 0.6432, 0.5237], ["O", 0.9322, 0.1748, 0.1342], ["O", 0.5165, 0.2306, 0.4592], ["O", 0.0933, 0.3749, 0.9693], ["O", 0.0323, 0.207, 0.45], ["Sn", 0.709, 0.3174, 0.8971], ["O", 0.9097, 0.5902, 0.9994], ["Ca", 0.0148, 0.9123, 0.0739], ["Ca", 0.764, 0.5733, 0.8691], ["Ca", 0.2982, 0.3224, 0.9977], ["Sn", 0.3202, 0.2582, 0.2542], ["N", 0.5963, 0.001, 0.9337], ["O", 0.3869, 0.9952, 0.4722], ["Ca", 0.6424, 0.2013, 0.6219], ["Sn", 0.1846, 0.0249, 0.8321], ["O", 0.3899, 0.337, 0.8237], ["Ca", 0.301, 0.8613, 0.5903], ["O", 0.298, 0.9375, 0.7549], ["Ca", 0.4503, 0.1595, 0.8224], ["O", 0.6199, 0.2301, 0.7992], ["O", 0.1979, 0.4548, 0.7735], ["O", 0.5998, 0.0621, 0.2276], ["Ca", 0.012, 0.4552, 0.8056], ["Sn", 0.4619, 0.0706, 0.1273], ["O", 0.322, 0.6933, 0.1615], ["Ca", 0.0762, 0.5485, 0.0681], ["O", 0.3475, 0.401, 0.3171], ["N", 0.2801, 0.2574, 0.5976], ["Sn", 0.8099, 0.9915, 0.5302], ["O", 0.155, 0.9306, 0.9565], ["O", 0.5689, 0.8105, 0.1667], ["Sn", 0.2724, 0.5975, 0.7539], ["O", 0.6105, 0.4516, 0.8936], ["Sn", 0.7972, 0.5019, 0.4897], ["O", 0.4864, 0.8302, 0.625], ["O", 0.8712, 0.9414, 0.3887], ["O", 0.6882, 0.6575, 0.7168], ["Ca", 0.8078, 0.3379, 0.2117], ["Sn", 0.8291, 0.7134, 0.6649], ["Ca", 0.7628, 0.085, 0.0281], ["O", 0.8495, 0.3671, 0.836], ["O", 0.4332, 0.577, 0.7819], ["O", 0.7286, 0.5012, 0.1857], ["Sn", 0.3861, 0.1536, 0.5269], ["O", 0.9098, 0.8674, 0.92], ["N", 0.2558, 0.8208, 0.3725], ["N", 0.8914, 0.4094, 0.3855], ["O", 0.1757, 0.5222, 0.2185], ["Sn", 0.8938, 0.9641, 0.7969]]}, "structure_after_r2scan": {"lattice_angstrom": [[11.876, 0.099, 0.12], [0.099, 12.181, -0.343], [0.12, -0.343, 12.002]], "sites_fractional": [["O", 0.181, 0.274, 0.1699], ["O", 0.0842, 0.7397, 0.0647], ["Sn", 0.2618, 0.5705, 0.4508], ["Sn", 0.8324, 0.6167, 0.135], ["Ca", 0.2414, 0.005, 0.333], ["O", 0.6824, 0.6661, 0.0195], ["N", 0.4287, 0.2051, 0.1109], ["Ca", 0.263, 0.7741, 0.9721], ["Ca", 0.0114, 0.7409, 0.893], ["N", 0.2452, 0.1622, 0.8685], ["Ca", 0.6431, 0.645, 0.3192], ["O", 0.1772, 0.6293, 0.8577], ["O", 0.5694, 0.8181, 0.3758], ["Ca", 0.9164, 0.7612, 0.3633], ["Ca", 0.533, 0.6364, 0.6278], ["Ca", 0.485, 0.9083, 0.795], ["Sn", 0.8922, 0.2733, 0.4991], ["O", 0.8063, 0.1716, 0.3847], ["Ca", 0.9536, 0.2117, 0.7703], ["O", 0.011, 0.3172, 0.6168], ["N", 0.1577, 0.4302, 0.4166], ["O", 0.0039, 0.0328, 0.7835], ["Sn", 0.6302, 0.8158, 0.9897], ["Sn", 0.0447, 0.4587, 0.2902], ["O", 0.985, 0.3985, 0.1408], ["N", 0.5641, 0.0341, 0.9493], ["O", 0.4881, 0.5959, 0.2569], ["Ca", 0.4873, 0.5966, 0.9761], ["O", 0.8497, 0.9838, 0.1871], ["O", 0.9151, 0.6373, 0.7605], ["O", 0.6324, 0.3181, 0.3116], ["N", 0.2061, 0.6645, 0.5999], ["Sn", 0.5192, 0.4118, 0.7626], ["O", 0.4821, 0.0961, 0.6756], ["O", 0.2841, 0.1882, 0.3917], ["Sn", 0.345, 0.5375, 0.2035], ["Sn", 0.942, 0.0723, 0.3008], ["N", 0.0968, 0.7584, 0.4192], ["O", 0.0785, 0.9883, 0.2504], ["O", 0.7113, 0.283, 0.0647], ["N", 0.7858, 0.9063, 0.6827], ["O", 0.8177, 0.1464, 0.8883], ["Ca", 0.5098, 0.4195, 0.4353], ["Sn", 0.037, 0.2429, 0.0759], ["O", 0.3669, 0.9747, 0.1984], ["O", 0.4754, 0.7823, 0.9283], ["N", 0.6546, 0.036, 0.4805], ["Sn", 0.0495, 0.7439, 0.592], ["Sn", 0.635, 0.1696, 0.3679], ["Ca", 0.4276, 0.7973, 0.2389], ["Sn", 0.5349, 0.9224, 0.5018], ["O", 0.3884, 0.5272, 0.5543], ["Sn", 0.1488, 0.2898, 0.4985], ["O", 0.7835, 0.7445, 0.2352], ["O", 0.8392, 0.1522, 0.6157], ["O", 0.7606, 0.3658, 0.5699], ["O", 0.4018, 0.4572, 0.0634], ["Ca", 0.7026, 0.911, 0.2691], ["Ca", 0.1504, 0.7061, 0.2234], ["O", 0.6408, 0.5545, 0.4788], ["Ca", 0.557, 0.3761, 0.1459], ["N", 0.187, 0.8206, 0.4324], ["O", 0.9691, 0.6063, 0.2503], ["Sn", 0.2294, 0.2953, 0.7704], ["N", 0.869, 0.6623, 0.5239], ["O", 0.9219, 0.1887, 0.1885], ["O", 0.5128, 0.2312, 0.4842], ["O", 0.1242, 0.378, 0.888], ["O", 0.027, 0.1829, 0.4258], ["Sn", 0.7276, 0.3058, 0.9061], ["O", 0.9111, 0.5928, 0.9909], ["Ca", 0.0085, 0.9138, 0.0866], ["Ca", 0.7673, 0.5645, 0.8685], ["Ca", 0.2882, 0.319, 0.0092], ["Sn", 0.3257, 0.2476, 0.2447], ["N", 0.6643, 0.9679, 0.9297], ["O", 0.3814, 0.9937, 0.4826], ["Ca", 0.6444, 0.207, 0.6322], ["Sn", 0.168, 0.0188, 0.8372], ["O", 0.3827, 0.3379, 0.8335], ["Ca", 0.2981, 0.8501, 0.5927], ["O", 0.2908, 0.9221, 0.7629], ["Ca", 0.4548, 0.1613, 0.8599], ["O", 0.6106, 0.2487, 0.8069], ["O", 0.1987, 0.4328, 0.684], ["O", 0.6184, 0.0802, 0.2269], ["Ca", 0.0131, 0.4675, 0.7539], ["Sn", 0.4888, 0.043, 0.1152], ["O", 0.3259, 0.6818, 0.1194], ["Ca", 0.089, 0.5328, 0.0196], ["O", 0.3904, 0.3936, 0.287], ["N", 0.2367, 0.21, 0.6145], ["Sn", 0.8095, 0.0021, 0.5495], ["O", 0.1388, 0.9136, 0.9489], ["O", 0.5729, 0.878, 0.1371], ["Sn", 0.2718, 0.5742, 0.7231], ["O", 0.6157, 0.45, 0.9047], ["Sn", 0.8007, 0.507, 0.4922], ["O", 0.4886, 0.8229, 0.6174], ["O", 0.8943, 0.9498, 0.4152], ["O", 0.6765, 0.6733, 0.7414], ["Ca", 0.8084, 0.3443, 0.2251], ["Sn", 0.8114, 0.7339, 0.6744], ["Ca", 0.7578, 0.0988, 0.0755], ["O", 0.8539, 0.3782, 0.8324], ["O", 0.4253, 0.5729, 0.7895], ["O", 0.7297, 0.51, 0.1959], ["Sn", 0.384, 0.1476, 0.5534], ["O", 0.8821, 0.8748, 0.9365], ["N", 0.2657, 0.8129, 0.3578], ["N", 0.9036, 0.4077, 0.3912], ["O", 0.1772, 0.5172, 0.1875], ["Sn", 0.8339, 0.9847, 0.8352]]}, "notes_on_the_results": {"known_limit": "Against 12 measured cases on GaN and SiC, ten of this method's conduction edges were within about 0.8 eV, as often high as low. MgO's was about 3 eV too low, and that of an oxide of Al and Ti 1.5 eV too high. So a change in the barrier for electrons between insulators was no better than predicting none. "}, "run_times": ["r²SCAN and HSE06 on the channel's crystal in our DFT code (4 atoms): 11 s on 16 vCPUs (Intel Xeon).", "melt, quench and vibrations of the glass with PET-MAD, 6 runs (113 atoms): 932 to 2,906 s each on 4 vCPUs (AMD EPYC, Intel Xeon).", "r²SCAN relaxation of the glass in our DFT code, 5 runs (113 atoms): 173 to 2,015 s each on 16 vCPUs (Intel Xeon).", "levels of the glass in our DFT code, once with HSE06 and twice with dielectric-dependent PBE0, 4 runs (113 atoms): 506 to 1,066 s each on 16 vCPUs (Intel Xeon).", "r²SCAN relaxation of the glass in our DFT code, with no result: 628 s on 16 vCPUs (Intel Xeon).", "melt and quench of the insulator on the channel with PET-MAD, 10 runs (299 atoms): 781 to 2,345 s each on 16 vCPUs (AMD EPYC, Intel Xeon).", "r²SCAN relaxation of the stack in our DFT code, 10 runs (389 atoms): 481 to 2,051 s each on 16 vCPUs (Intel Xeon)."]}